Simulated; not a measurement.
{"step": "SiIN(C(CH3)(NCH3))(CH3)* → SiN(C(CH3)(NCH3))(CH3)* + I*", "face": "MnP-type RhSi(011)", "about": "Part of a network of reactions for the thermal atomic layer deposition of RhSi on itself. The slab was cut from the crystal at rev-vdW-DF2's lattice (a = 5.570, b = 3.107, c = 6.393 Å), and is 7.0 Å thick, with its lowest 50% of atoms held and Si outermost. In rev-vdW-DF2 it had the lowest surface energy of 38 endings of 9 low-index faces that aren't polar, each in its smallest cell, at chemical potentials midway between those of the film's equilibria with its two neighbouring solids. In rev-vdW-DF2's tests of this slab with Cl, CO and an adatom, a finer k-mesh than the energies' moved an energy of adsorption by up to 0.02 eV (1.2%), and more held layers by 0.05 eV (3.8%), where the percentages are of those energies' mean size. The film is taken to be this form of the crystal, though it may grow in another, or be amorphous.", "method": "Plane-wave PAW DFT in our DFT code. rev-vdW-DF2 made the structures and vibrations, from starts that learned potentials proposed, and r²SCAN+rVV10, optB88-vdW and RPBE are single points on those structures. optB88-vdW is close kin to rev-vdW-DF2, so their agreement shows little, and RPBE has no dispersion, so it binds large fragments too weakly. A star marks what is adsorbed. Each fragment is alone in its cell on a clean face, where a film that grows is crowded and rough. Energies are electronic, with no zero-point energy unless they say so. The slab is Rh48Si48, with its lowest 48 atoms held, in a cell of 1.58 nm² by 25 Å, with a dipole correction. Its k-mesh is 2×2 shifted for structures and 2×2 shifted for energies, which are extrapolated from a Gaussian smearing of 0.2 eV. Each energy had a search for lower electronic states. rev-vdW-DF2's also tested for a magnet, and the other methods have spin only where it found one. Wavenumbers are with the slab held still, so by the reduced mass the stretch of a bond to one of its atoms is too low, by up to about half where that atom is much the lighter. Reactants and products are each at their lowest found, and apart, from runs that aren't among those timed here. Atoms count as bonded within 1.22 times the sum of their covalent radii plus 0.1 Å, and hollows of different stacking aren't told apart.", "search": "The learned potential PET-MAD began 18 scans and 40 guesses with the bonds half made, and refined the lowest, which it also tried at 24 other places. Another learned potential climbed from 32 copies of the lowest tops. DFT tried 3 of the lowest paths, and a lower one may exist. Moves between sites and conformers are taken to be faster than the step. One calculator jumped between all these structures, which is the likely cause of any warning on its trajectory's energy.", "known_errors": ["Against 15 barriers of small molecules on Ru, Rh, Ir and NiAl, derived from measurements (three are those of functionals that match molecular beams, one of them RPBE), the mean absolute error was 0.41 eV (46% of the mean size) in rev-vdW-DF2, 0.50 (55%) in r²SCAN+rVV10, 0.35 (39%) in optB88-vdW and 0.16 (18%) in RPBE. On average rev-vdW-DF2 put the 7 from the gas 0.56 eV (77%) too low, the 5 splittings on the surface 0.29 eV (31%) too low and the 3 recombinations 0.28 eV (22%) too high. In rev-vdW-DF2, 29 differences between them of over 0.2 eV (0.87 on average) were 58% off, and 86% had the right sign. So rev-vdW-DF2 missed our pass mark (0.2 eV and 25%, with differences under 50% off and 85% right in sign). RPBE met it. Trends between faces are barely tested. No measured case had a halogen, a precursor or a large ligand, or was on Mo or a silicide.", "A random 162 steps were searched again on PET-MAD alone, about three times as hard and from another seed. In rev-vdW-DF2 its top was over 0.1 eV lower (about 14% of a typical barrier) in 24, and that much higher in 11. Only 10 of the lower ones were converged saddles that lead to the products, and those were at most 0.5 eV lower.", "As a test of the program alone, VASP made r²SCAN+rVV10 single points on the same structures for 1099 steps of smaller fragments without spin. Its barriers differed from our DFT code's by a mean 0.004 eV (0.6% of their mean size), and by at most 0.03."], "outcome": "The top is a saddle that was converged on DFT's forces, with a negative curvature along its mode. DFT relaxations from its two sides gave the structures before and after it. Those could stop at 0.05 eV/Å, so either may be a shelf and no true minimum.", "top_above_the_reactants_eV": {"rev-vdW-DF2": 0.28, "r²SCAN+rVV10": 0.29, "optB88-vdW": 0.28, "RPBE": 0.17, "range": "0.12 eV, 47% of their mean size (0.01 eV without RPBE)"}, "reaction_energy_eV": {"rev-vdW-DF2": -0.06, "r²SCAN+rVV10": 0.02, "optB88-vdW": -0.04, "RPBE": -0.22, "range": "0.24 eV, of values near zero (0.08 eV without RPBE)", "signs": "too near zero to tell"}, "rates": {"about": "By transition-state theory, at kT/h over the highest in free energy of the top and the two sides, with no tunnelling, diffusion or count of equivalent paths. Where two fragments meet, a constant is per site, and is to be multiplied by both coverages. The adsorbate's atoms vibrate harmonically on a rigid slab, with imaginary modes and those under 50 cm⁻¹ raised to that, which understates the entropy of what is loosely bound.", "°C": [200, 300, 400], "forward": {"rev-vdW-DF2_zero_point_change_to_the_top_eV": -0.02, "rev-vdW-DF2_prefactor_over_the_top_at_300_°C_per_s": "9.4e+12", "log10_rate_constant_per_s": {"rev-vdW-DF2": [10.2, 10.7, 11.1], "r²SCAN+rVV10": [10.1, 10.6, 11.0], "optB88-vdW": [10.1, 10.7, 11.0], "RPBE": [11.3, 11.6, 11.8], "range": [1.2, 1.0, 0.8], "range_without_RPBE": [0.1, 0.1, 0.1]}}, "backward": {"rev-vdW-DF2_zero_point_change_to_the_top_eV": -0.01, "rev-vdW-DF2_prefactor_over_the_top_at_300_°C_per_s": "2.6e+12", "log10_rate_constant_per_s": {"rev-vdW-DF2": [8.9, 9.6, 10.0], "r²SCAN+rVV10": [9.7, 10.2, 10.5], "optB88-vdW": [9.0, 9.6, 10.1], "RPBE": [8.3, 9.0, 9.6], "range": [1.4, 1.2, 0.9], "range_without_RPBE": [0.8, 0.6, 0.5]}}}, "in_rev-vdW-DF2": {"apart": {"SiIN(C(CH3)(NCH3))(CH3)*": "N to 1 Si; Si to 2 Rh", "SiN(C(CH3)(NCH3))(CH3)*": "N to 1 Si; Si to 4 Rh and 2 Si", "I*": "I to 2 Rh and 1 Si"}, "along_the_path": {"before": {"eV_against_the_top_on_the_structures_mesh": -0.27, "parting_Si16–I17_Å": 2.59, "bonded": "N to 1 Si; Si to 2 Rh"}, "top": {"eV_against_the_top_on_the_structures_mesh": 0.0, "parting_Si16–I17_Å": 3.6, "bonded": "N to 1 Si; Si to 2 Rh and 2 Si; I to 1 Si"}, "after": {"eV_against_the_top_on_the_structures_mesh": -0.51, "parting_Si16–I17_Å": 4.75, "bonded": "N to 1 Si; Si to 4 Rh and 2 Si; I to 1 Si"}}, "at_the_top": {"bonds_to_the_slab_Å": {"N5–Si(s)": [1.89], "Si16–Rh(s)": [2.24, 2.27], "Si16–Si(s)": [2.71, 2.83], "I17–Si(s)": [2.59]}, "own_bonds_Å": {"C1–N5": 1.47, "N5–C6": 1.32, "C6–C7": 1.5, "C6–N11": 1.36, "N11–C12": 1.47, "N11–Si16": 1.78}, "bader_charge_e": 0.06, "bader_charges_e": {"C1": 0.3, "N5": -1.37, "C6": 1.03, "C7": 0.02, "N11": -1.45, "C12": 0.32, "Si16": 1.39, "I17": -0.5}, "work_function_eV": {"clean": 4.84, "with_it": 3.76}, "d_band_centre_of_the_bonded_atoms_when_clean_eV": -2.06, "largest_move_of_a_slab_atom_Å": 0.23, "wavenumbers_cm-1": "110i 26 36 46 72 85 102 114 122 175 183 210 235 241 302 331 358 400 497 531 569 686 847 957 1004 1023 1082 1091 1115 1139 1164 1343 1369 1379 1411 1414 1427 1433 1439 1450 1460 1528 2928 2943 2956 2998 3010 3016 3017 3029 3088", "structure_Å": "C1 0.00 0.00 2.67; H2 -0.23 -0.53 3.60; H3 0.37 -0.73 1.93; H4 0.79 0.74 2.84; N5 -1.21 0.62 2.11; C6 -2.04 1.29 2.90; C7 -1.65 1.67 4.30; H8 -0.60 1.48 4.50; H9 -2.26 1.13 5.04; H10 -1.84 2.75 4.46; N11 -3.26 1.68 2.44; C12 -4.08 2.61 3.23; H13 -5.06 2.72 2.73; H14 -4.26 2.23 4.24; H15 -3.61 3.61 3.27; Si16 -3.98 0.99 0.97; I17 -6.90 -0.14 2.74; Si(s) -1.29 0.55 0.22; Si(s) -3.07 1.73 -1.47; Rh(s) -5.40 1.36 -0.73; Rh(s) -3.39 -0.62 -0.52; Si(s) -7.38 0.16 0.21"}}, "run_times": ["a search for a fragment's poses with the learned potential PET-MAD (113 atoms): 1,504 s on 16 vCPUs (AMD EPYC).", "a search for a step's saddles with the learned potential PET-MAD (113 atoms): 1,702 s on 16 vCPUs (Intel Xeon).", "rev-vdW-DF2 search for a saddle and its ends in our DFT code, with the learned potential PET-MAD choosing the steps (113 atoms): 3,405 s on 16 vCPUs (Intel Xeon).", "rev-vdW-DF2 relaxation of a slab in our DFT code (96 atoms): 34 s on 16 vCPUs (AMD EPYC).", "rev-vdW-DF2 single point on a slab in our DFT code, with a search for lower electronic states, 3 runs (96 to 113 atoms): 30 to 396 s each on 16 vCPUs (AMD EPYC, Intel Xeon).", "r²SCAN+rVV10 single point on a slab in our DFT code, with a search for lower electronic states, 2 runs (96 to 113 atoms): 138 to 487 s each on 16 vCPUs (AMD EPYC, Intel Xeon).", "optB88-vdW single point on a slab in our DFT code, with a search for lower electronic states, 2 runs (96 to 113 atoms): 26 to 111 s each on 16 vCPUs (AMD EPYC, Intel Xeon).", "RPBE single point on a slab in our DFT code, with a search for lower electronic states, 2 runs (96 to 113 atoms): 19 to 29 s each on 16 vCPUs (AMD EPYC).", "searches for saddles and their ends with a learned potential, and not DFT (113 atoms): 24 s on one shared H100.", "rev-vdW-DF2 force constants of an adsorbate by finite differences in our DFT code, 3 runs (113 atoms): 612 to 1,174 s each on 16 vCPUs (AMD EPYC, Intel Xeon)."]}